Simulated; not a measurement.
{"material": "Hf₅Ge₃ on ZnSe(001)", "family": "metallic compounds on III–V and II–VI semiconductors", "design": {"semiconductor": "ZnSe", "face": "(001)", "contact": "Hf5Ge3"}, "name": "Hf₅Ge₃ on ZnSe(001)", "semiconductor": "ZnSe", "semiconductor_face": "(001)", "contact": "Hf5Ge3", "contact_structure": "Mn₅Si₃ type", "contact_space_group": "P6_3/mcm", "spin": "none, so any magnetic order is left out", "terminating_element": null, "segregated_element": null, "method": "Periodic cells of alternating semiconductor and contact, each with two interfaces and its own orientation of the contact, which takes the strain. The learned potential PET-MAD chose each cell's endings and arrangement. Our DFT code then relaxed all but the semiconductor's middle in r²SCAN (PAW, 480 eV). A barrier joins r²SCAN's Fermi level to the bulk's HSE06 band edges through the electrostatic potential in that middle, with spin–orbit coupling in the valence edge. It and the interface energy are means of the cell's two interfaces. The interface energy is against the bulk semiconductor and the strained contact, whose strain energy is the learned potential's, at the chemical potentials given, which are in the middle of any range that is left free, and against the pure element for any added atoms. That with no reservoir has each cell at the potentials that favour it least, of those that the two crystals allow. A relaxation has settled once its forces are under 0.12 eV/Å and the next step promises under 0.03 eV, or once they are under 0.35 eV/Å and two steps have gained under 0.03 eV.", "check_against_measurements": {"summary": "This method failed its comparison with measurements on such contacts. Against 47 published barriers of cleanly laid contacts on III–V crystals, nearly all pure metals and two on an antimony-covered face, it was 0.30 eV off (root mean square), and 0.19 eV too low on average. The difference between two contacts on one crystal was 0.22 eV off, which is worse than the 0.17 eV of predicting none, though the difference between two semiconductors under one metal did beat that. These compounds, the ordered alloys and interface energies are unchecked. So these values are this method's, and aren't known to be a real contact's.", "properties": {}}, "notes": ["with one cell, the barrier is that of the arrangement found, and another search could give a different one", "every interface is clean and at 0 K; the search lets the outer 3 to 4 Å of each crystal mix, which for a reactive metal can take up most or all of the contact, as that may be only 11 Å thick", "the search is short and can miss the lowest arrangement, and the barriers have no image lowering or band bending", "the k-mesh is shifted to leave out the zone's centre, so states at a band's very edge aren't sampled; a negative barrier means that the Fermi level lies in the band, and its size is rough", "VASP supplied the band edges' small steps from the k-mesh to the true extrema, and the spin–orbit shift", "the comparison with measurements above has no II–VI crystal; in a separate one, electron barriers on ZnS, ZnTe and CdTe were nearly 0.4 eV too low"], "caution": "Some of these results are doubtful; see the notes after them.", "electron_barrier_eV": 0.84, "hole_barrier_eV": 1.45, "hse06_band_gap_eV": 2.29, "interface_energy_J_per_m2": 0.29, "interface_energy_with_no_reservoir_J_per_m2": 1.06, "values_are": "means over the cells", "cells_without_a_result": 0, "barrier_standard_error_eV": 0.42, "barrier_standard_error_is": "from the difference between a cell's two interfaces", "chemical_potentials_against_the_elements_eV": {"Zn": -0.85, "Se": -0.85, "Hf": -0.59, "Ge": -0.98}, "cells": [{"contact_face": "(10-10)", "contact_strains_percent": [6.8, 2.5], "area_angstrom2": 96.3, "formula": "Ge32Hf59Se55Zn48", "electron_barrier_eV": 0.84, "hole_barrier_eV": 1.45, "interface_energy_J_per_m2": 0.29, "rough_electron_barriers_at_the_semiconductors_upper_and_lower_faces_from_the_field_in_its_middle_eV": [0.42, 1.27], "k_mesh": [6, 2, 1], "largest_force_eV_per_angstrom": 0.067, "relaxation_settled": true, "thickest_mixed_layer_angstrom": 0.3, "contact_atoms": 91, "contact_atoms_over_3.6_angstrom_from_the_semiconductors": 70, "structure_from_the_learned_potential": {"lattice_angstrom": [[4.007, 4.007, 0.0], [-12.022, 12.022, 0.0], [-0.25, 1.628, 43.619]], "species": ["Hf", "Hf", "Hf", "Hf", "Ge", "Ge", "Ge", "Ge", "Ge", "Ge", "Ge", "Ge", "Hf", "Hf", "Hf", "Hf", "Hf", "Hf", "Hf", "Hf", "Se", "Se", "Se", "Se", "Hf", "Hf", "Se", "Se", "Zn", "Zn", "Zn", "Zn", "Zn", "Zn", "Se", "Se", "Se", "Se", "Se", "Se", "Zn", "Zn", "Zn", "Zn", "Zn", "Zn", "Se", "Se", "Se", "Se", "Se", "Se", "Zn", "Zn", "Zn", "Zn", "Zn", "Zn", "Se", "Se", "Se", "Se", "Se", "Se", "Zn", "Zn", "Zn", "Zn", "Zn", "Zn", "Se", "Se", "Se", "Se", "Se", "Se", "Zn", "Zn", "Zn", "Zn", "Zn", "Zn", "Se", "Se", "Se", "Se", "Se", "Se", "Zn", "Zn", "Zn", "Zn", "Zn", "Zn", "Se", "Se", "Se", "Se", "Se", "Se", "Zn", "Zn", "Zn", "Zn", "Zn", "Zn", "Se", "Se", "Se", "Se", "Se", "Se", "Zn", "Zn", "Zn", "Zn", "Zn", "Zn", "Se", "Se", "Se", "Se", "Se", "Hf", "Se", "Se", "Hf", "Hf", "Hf", "Hf", "Hf", "Hf", "Hf", "Hf", "Ge", "Ge", "Ge", "Ge", "Ge", "Ge", "Ge", "Ge", "Hf", "Hf", "Hf", "Hf", "Hf", "Hf", "Hf", "Hf", "Ge", "Ge", "Hf", "Hf", "Hf", "Hf", "Ge", "Ge", "Hf", "Hf", "Hf", "Hf", "Hf", "Hf", "Hf", "Hf", "Ge", "Ge", "Ge", "Ge", "Ge", "Ge", "Ge", "Ge", "Hf", "Hf", "Hf", "Hf", "Hf", "Hf", "Hf", "Hf", "Ge", "Ge", "Hf", "Hf", "Hf", "Hf", "Ge", "Ge", "Hf", "Hf", "Hf", "Hf"], "cartesian_positions_angstrom": [[-6.237, 12.114, -16.197], [-2.222, 4.082, -16.173], [-8.248, 10.105, -16.164], [-0.21, 6.093, -16.134], [-5.426, 9.302, -15.879], [-1.055, 8.952, -15.875], [-7.081, 14.961, -15.858], [0.595, 3.293, -15.821], [-2.457, 6.31, -14.421], [-8.444, 12.35, -14.414], [-4.043, 11.909, -14.35], [1.986, 5.917, -14.285], [-3.237, 9.11, -14.122], [-5.266, 7.138, -14.106], [0.785, 1.106, -14.06], [2.774, 3.117, -14.024], [0.07, 7.856, -13.451], [-5.974, 13.774, -13.452], [-6.516, 10.407, -13.449], [-0.558, 4.373, -13.382], [-1.552, 9.439, -11.988], [-11.489, 11.418, -11.968], [-4.897, 8.856, -11.984], [1.082, 2.74, -11.903], [-3.026, 6.838, -11.847], [-8.866, 12.798, -11.778], [-8.25, 10.207, -11.394], [-0.409, 6.16, -11.362], [-6.021, 12.072, -11.087], [-2.495, 3.97, -10.977], [-4.995, 6.198, -9.58], [-7.228, 13.923, -9.55], [-9.726, 14.172, -9.462], [-2.475, 6.071, -9.254], [-5.952, 8.17, -8.621], [-6.0, 11.951, -8.613], [1.991, 4.272, -8.54], [-1.961, 3.852, -8.502], [-10.17, 11.949, -8.507], [-1.946, 8.216, -8.352], [-7.903, 7.992, -7.214], [-8.057, 11.896, -7.156], [0.106, 3.979, -7.103], [-4.114, 8.131, -7.056], [-3.942, 3.977, -7.003], [3.857, 4.021, -7.021], [-8.018, 9.965, -5.693], [-8.026, 13.958, -5.71], [-3.984, 6.05, -5.669], [-4.014, 10.092, -5.643], [0.002, 2.017, -5.637], [-0.004, 5.974, -5.644], [-2.004, 10.018, -4.25], [-6.011, 10.018, -4.25], [2.004, 6.011, -4.25], [-2.004, 6.011, -4.25], [-6.011, 14.025, -4.25], [2.004, 2.004, -4.25], [-6.011, 8.014, -2.834], [-6.011, 12.022, -2.834], [-2.004, 4.007, -2.834], [-2.004, 8.014, -2.834], [-10.018, 12.022, -2.834], [2.004, 4.007, -2.834], [0.0, 8.014, -1.417], [-4.007, 8.014, -1.417], [4.007, 4.007, -1.417], [0.0, 4.007, -1.417], [-4.007, 12.022, -1.417], [-8.014, 12.022, -1.417], [-4.007, 6.011, 0.0], [-4.007, 10.018, 0.0], [0.0, 2.004, 0.0], [0.0, 6.011, 0.0], [-8.014, 10.018, 0.0], [-8.014, 14.025, 0.0], [2.004, 6.011, 1.417], [-2.004, 6.011, 1.417], [-6.011, 14.025, 1.417], [2.004, 2.004, 1.417], [-2.004, 10.018, 1.417], [-6.011, 10.018, 1.417], [-2.004, 4.007, 2.834], [-2.004, 8.014, 2.834], [-10.018, 12.022, 2.834], [2.004, 4.007, 2.834], [-6.011, 8.014, 2.834], [-6.011, 12.022, 2.834], [4.007, 4.007, 4.25], [0.0, 4.007, 4.25], [-4.007, 12.022, 4.25], [-8.014, 12.022, 4.25], [0.0, 8.014, 4.25], [-4.007, 8.014, 4.25], [0.034, 1.989, 5.671], [0.064, 6.011, 5.656], [-8.085, 10.027, 5.708], [-8.008, 13.996, 5.689], [-4.016, 6.019, 5.698], [-4.053, 10.043, 5.669], [-1.933, 6.02, 7.018], [-6.057, 10.097, 7.053], [-6.08, 6.086, 7.071], [2.053, 5.986, 7.078], [-10.0, 13.885, 7.094], [-10.075, 10.023, 7.17], [2.095, 3.916, 8.405], [-1.967, 8.034, 8.425], [-1.891, 4.021, 8.496], [-6.056, 8.146, 8.5], [-6.157, 12.011, 8.654], [-10.158, 11.957, 8.684], [-3.921, 4.81, 9.623], [-3.974, 7.299, 9.632], [0.132, 3.822, 9.839], [-8.088, 8.164, 9.84], [-8.188, 11.942, 10.078], [3.762, 3.991, 10.246], [0.456, 2.017, 11.466], [-3.373, 10.557, 11.513], [1.624, 4.832, 11.659], [-8.448, 10.011, 11.773], [-8.025, 13.746, 11.772], [-4.806, 6.049, 12.005], [-2.22, 7.453, 12.077], [-2.89, 4.118, 12.083], [2.148, 2.892, 13.376], [-1.375, 2.436, 13.488], [-7.078, 8.39, 13.502], [-3.827, 8.914, 13.627], [-6.372, 13.752, 13.899], [-8.419, 11.786, 13.911], [-2.492, 5.729, 14.216], [-0.499, 7.734, 14.223], [-5.644, 10.954, 14.321], [-11.228, 12.493, 14.324], [0.238, 4.95, 14.47], [-5.26, 6.523, 14.57], [-8.595, 13.907, 15.78], [-8.29, 9.61, 15.806], [-2.32, 3.531, 15.967], [-2.663, 7.898, 15.994], [2.527, 4.679, 16.135], [0.516, 2.684, 16.14], [-3.508, 10.764, 16.241], [-5.514, 8.773, 16.269], [-4.189, 5.424, 16.983], [-10.186, 11.475, 16.779], [-6.732, 12.028, 16.783], [-0.781, 5.99, 16.95], [-5.183, 10.466, 18.5], [0.868, 4.367, 18.462], [-7.9, 9.168, 18.454], [-1.846, 3.068, 18.518], [-3.123, 8.375, 18.556], [-9.079, 14.323, 18.414], [-5.817, 7.064, 18.522], [0.22, 1.012, 18.435], [-6.772, 12.028, 20.116], [-0.735, 5.978, 20.137], [-10.227, 11.467, 20.098], [-4.214, 5.459, 20.158], [-5.496, 8.749, 20.761], [0.53, 2.703, 20.734], [-3.493, 10.75, 20.768], [2.534, 4.71, 20.735], [-8.327, 9.579, 21.072], [-2.298, 3.543, 21.108], [-8.664, 13.913, 21.049], [-2.646, 7.9, 21.126], [-5.665, 10.922, 22.56], [0.366, 4.88, 22.571], [-11.327, 12.562, 22.551], [-5.32, 6.567, 22.576], [-8.502, 11.746, 22.89], [-2.474, 5.716, 22.92], [-6.497, 13.747, 22.892], [-0.467, 7.719, 22.918], [-7.229, 8.478, 23.525], [-1.2, 2.437, 23.55], [2.264, 2.979, 23.507], [-3.758, 9.012, 23.55], [-8.187, 13.429, 25.165], [-2.148, 7.414, 25.183], [-10.896, 12.132, 25.161], [-4.858, 6.106, 25.165], [-6.11, 11.364, 25.155], [-0.08, 5.327, 25.186], [-8.817, 10.075, 25.158], [-2.797, 4.034, 25.184], [2.23, 3.038, 26.769], [-3.787, 9.029, 26.754], [-1.221, 2.482, 26.838], [-7.238, 8.477, 26.786]]}, "structure_relaxed_in_r2scan": {"lattice_angstrom": [[4.007, 4.007, 0.0], [-12.022, 12.022, 0.0], [-0.232, 1.619, 43.578]], "species": ["Hf", "Hf", "Hf", "Hf", "Ge", "Ge", "Ge", "Ge", "Ge", "Ge", "Ge", "Ge", "Hf", "Hf", "Hf", "Hf", "Hf", "Hf", "Hf", "Hf", "Se", "Se", "Se", "Se", "Hf", "Hf", "Se", "Se", "Zn", "Zn", "Zn", "Zn", "Zn", "Zn", "Se", "Se", "Se", "Se", "Se", "Se", "Zn", "Zn", "Zn", "Zn", "Zn", "Zn", "Se", "Se", "Se", "Se", "Se", "Se", "Zn", "Zn", "Zn", "Zn", "Zn", "Zn", "Se", "Se", "Se", "Se", "Se", "Se", "Zn", "Zn", "Zn", "Zn", "Zn", "Zn", "Se", "Se", "Se", "Se", "Se", "Se", "Zn", "Zn", "Zn", "Zn", "Zn", "Zn", "Se", "Se", "Se", "Se", "Se", "Se", "Zn", "Zn", "Zn", "Zn", "Zn", "Zn", "Se", "Se", "Se", "Se", "Se", "Se", "Zn", "Zn", "Zn", "Zn", "Zn", "Zn", "Se", "Se", "Se", "Se", "Se", "Se", "Zn", "Zn", "Zn", "Zn", "Zn", "Zn", "Se", "Se", "Se", "Se", "Se", "Hf", "Se", "Se", "Hf", "Hf", "Hf", "Hf", "Hf", "Hf", "Hf", "Hf", "Ge", "Ge", "Ge", "Ge", "Ge", "Ge", "Ge", "Ge", "Hf", "Hf", "Hf", "Hf", "Hf", "Hf", "Hf", "Hf", "Ge", "Ge", "Hf", "Hf", "Hf", "Hf", "Ge", "Ge", "Hf", "Hf", "Hf", "Hf", "Hf", "Hf", "Hf", "Hf", "Ge", "Ge", "Ge", "Ge", "Ge", "Ge", "Ge", "Ge", "Hf", "Hf", "Hf", "Hf", "Hf", "Hf", "Hf", "Hf", "Ge", "Ge", "Hf", "Hf", "Hf", "Hf", "Ge", "Ge", "Hf", "Hf", "Hf", "Hf"], "cartesian_positions_angstrom": [[-6.258, 12.12, -16.175], [-2.224, 4.076, -16.178], [-8.263, 10.111, -16.146], [-0.215, 6.082, -16.148], [-5.463, 9.332, -15.858], [-1.006, 8.92, -15.827], [-7.082, 14.917, -15.805], [0.558, 3.304, -15.784], [-2.456, 6.308, -14.424], [-8.459, 12.352, -14.389], [-4.046, 11.898, -14.382], [1.968, 5.899, -14.318], [-3.234, 9.127, -14.134], [-5.257, 7.139, -14.118], [0.789, 1.098, -14.046], [2.762, 3.122, -14.002], [0.062, 7.825, -13.422], [-5.973, 13.741, -13.428], [-6.518, 10.412, -13.414], [-0.574, 4.367, -13.341], [-1.524, 9.45, -11.987], [-11.492, 11.386, -11.958], [-4.882, 8.875, -11.993], [1.038, 2.733, -11.89], [-3.024, 6.861, -11.84], [-8.95, 12.697, -11.711], [-8.243, 10.146, -11.328], [-0.405, 6.158, -11.282], [-6.062, 12.06, -11.1], [-2.48, 3.989, -11.007], [-4.991, 6.184, -9.557], [-7.223, 13.902, -9.542], [-9.718, 14.208, -9.462], [-2.437, 6.062, -9.273], [-5.941, 8.17, -8.607], [-5.997, 11.931, -8.609], [1.992, 4.284, -8.506], [-1.963, 3.847, -8.497], [-10.157, 11.938, -8.535], [-1.94, 8.211, -8.336], [-7.906, 7.999, -7.221], [-8.052, 11.888, -7.175], [0.085, 3.982, -7.104], [-4.102, 8.13, -7.049], [-3.936, 3.968, -6.998], [3.877, 4.019, -7.018], [-8.016, 9.968, -5.687], [-8.024, 13.951, -5.706], [-3.984, 6.051, -5.657], [-4.014, 10.098, -5.639], [0.004, 2.015, -5.63], [-0.001, 5.972, -5.63], [-2.004, 10.018, -4.25], [-6.011, 10.018, -4.25], [2.004, 6.011, -4.25], [-2.004, 6.011, -4.25], [-6.011, 14.025, -4.25], [2.004, 2.004, -4.25], [-6.011, 8.014, -2.834], [-6.011, 12.022, -2.834], [-2.004, 4.007, -2.834], [-2.004, 8.014, -2.834], [-10.018, 12.022, -2.834], [2.004, 4.007, -2.834], [0.0, 8.014, -1.417], [-4.007, 8.014, -1.417], [4.007, 4.007, -1.417], [0.0, 4.007, -1.417], [-4.007, 12.022, -1.417], [-8.014, 12.022, -1.417], [-4.007, 6.011, 0.0], [-4.007, 10.018, 0.0], [0.0, 2.004, 0.0], [0.0, 6.011, 0.0], [-8.014, 10.018, 0.0], [-8.014, 14.025, 0.0], [2.004, 6.011, 1.417], [-2.004, 6.011, 1.417], [-6.011, 14.025, 1.417], [2.004, 2.004, 1.417], [-2.004, 10.018, 1.417], [-6.011, 10.018, 1.417], [-2.004, 4.007, 2.834], [-2.004, 8.014, 2.834], [-10.018, 12.022, 2.834], [2.004, 4.007, 2.834], [-6.011, 8.014, 2.834], [-6.011, 12.022, 2.834], [4.007, 4.007, 4.25], [0.0, 4.007, 4.25], [-4.007, 12.022, 4.25], [-8.014, 12.022, 4.25], [0.0, 8.014, 4.25], [-4.007, 8.014, 4.25], [0.039, 1.994, 5.683], [0.073, 6.008, 5.665], [-8.049, 10.023, 5.683], [-7.995, 14.005, 5.677], [-3.999, 6.016, 5.694], [-4.029, 10.04, 5.656], [-1.922, 6.024, 7.043], [-6.027, 10.092, 7.046], [-6.061, 6.069, 7.079], [2.057, 6.0, 7.11], [-9.982, 13.95, 7.094], [-10.035, 9.994, 7.125], [2.13, 3.939, 8.479], [-1.972, 8.036, 8.444], [-1.893, 4.023, 8.523], [-6.038, 8.137, 8.463], [-6.105, 12.015, 8.624], [-10.034, 11.953, 8.59], [-3.935, 4.826, 9.653], [-3.991, 7.342, 9.675], [0.133, 3.737, 9.871], [-8.042, 8.17, 9.843], [-8.114, 11.934, 10.08], [3.998, 3.848, 10.093], [0.364, 1.849, 11.392], [-3.359, 10.566, 11.505], [1.263, 4.81, 11.871], [-8.446, 10.003, 11.721], [-8.05, 13.817, 11.692], [-4.805, 6.108, 12.039], [-2.248, 7.467, 12.127], [-2.904, 4.138, 12.132], [2.092, 2.822, 13.342], [-1.385, 2.431, 13.443], [-7.054, 8.43, 13.462], [-3.887, 8.925, 13.603], [-6.403, 13.763, 13.851], [-8.423, 11.762, 13.866], [-2.494, 5.75, 14.267], [-0.53, 7.785, 14.289], [-5.678, 10.991, 14.394], [-11.231, 12.45, 14.388], [0.196, 4.929, 14.494], [-5.277, 6.54, 14.632], [-8.638, 13.898, 15.749], [-8.286, 9.62, 15.778], [-2.305, 3.511, 15.953], [-2.742, 7.965, 15.968], [2.502, 4.672, 16.119], [0.507, 2.662, 16.126], [-3.541, 10.804, 16.282], [-5.537, 8.798, 16.291], [-4.216, 5.379, 16.993], [-10.188, 11.424, 16.812], [-6.78, 12.071, 16.802], [-0.836, 6.06, 16.964], [-5.22, 10.497, 18.514], [0.834, 4.388, 18.454], [-7.91, 9.178, 18.443], [-1.851, 3.069, 18.536], [-3.147, 8.378, 18.568], [-9.102, 14.322, 18.407], [-5.804, 7.05, 18.525], [0.213, 0.992, 18.433], [-6.818, 12.054, 20.13], [-0.766, 6.008, 20.147], [-10.219, 11.442, 20.106], [-4.186, 5.417, 20.163], [-5.495, 8.748, 20.748], [0.515, 2.706, 20.727], [-3.497, 10.756, 20.754], [2.522, 4.714, 20.725], [-8.319, 9.556, 21.09], [-2.281, 3.518, 21.146], [-8.706, 13.94, 21.065], [-2.679, 7.934, 21.152], [-5.695, 10.941, 22.511], [0.335, 4.905, 22.531], [-11.317, 12.54, 22.51], [-5.305, 6.543, 22.529], [-8.512, 11.751, 22.87], [-2.483, 5.727, 22.926], [-6.509, 13.75, 22.874], [-0.48, 7.73, 22.91], [-7.221, 8.458, 23.489], [-1.18, 2.41, 23.516], [2.234, 2.995, 23.487], [-3.793, 9.041, 23.53], [-8.209, 13.431, 25.15], [-2.172, 7.439, 25.165], [-10.917, 12.129, 25.143], [-4.864, 6.106, 25.138], [-6.127, 11.372, 25.123], [-0.091, 5.332, 25.17], [-8.814, 10.058, 25.134], [-2.772, 4.004, 25.156], [2.21, 3.021, 26.761], [-3.787, 9.058, 26.746], [-1.184, 2.432, 26.821], [-7.206, 8.438, 26.767]]}}], "notes_on_the_results": {"notes": ["in cell 1 the two interfaces together are rich in the semiconductor's anions, as the search could choose among a face's endings and add atoms; a real contact with fewer to draw on could have another barrier", "the search could add or remove atoms at the chemical potentials given, as if from a reservoir, and the interface energy includes what that gained; had the two crystals been their only source, with pure elements left over, the same cells would give 1.06 J/m², or less if those elements reacted in turn", "the calculated gap is 0.2 to 0.4 eV narrower than the measured one"]}, "run_times": ["structure search with the learned potential PET-MAD (194 atoms): 474 s on 16 vCPUs (Intel Xeon).", "r²SCAN relaxation in our DFT code (194 atoms): 467 s on 60 vCPUs (AMD EPYC).", "r²SCAN single point in our DFT code (194 atoms): 1,154 s on 60 vCPUs (AMD EPYC)."]}